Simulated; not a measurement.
{"formula": "CaCo2Ga3", "space_group": "Cmcm", "property": "surface energy and work function", "of": {"face": "(1 1 0)", "termination": "Ga, with Ca at 1.24 Å beneath it as cut"}, "method": {"name": "r²SCAN on a slab", "program": "dft", "known_error": "In our r²SCAN tests on four faces of Fe and Ni, work functions were 0.25 to 1.0 eV too low, and Fe's mean surface energy matched measurement; other magnets' are untested."}, "notes": ["The slab was started in the crystal's magnetic order, and no other was tried at the face.", "The surface stress is rough: in our test on one face of a metal, it went from 0.8 to 1.9 N/m with the mesh and the thickness.", "The moments are sizes, for each element's outermost atoms, however deep those lie. Each is within a sphere whose radius is about 0.4 of its atom's shortest bond, so a change in that bond at the face changes the value by that alone.", "The cut isn't flat, but goes round some atoms.", "The cut breaks 19.1 Ca–Ga (3.15 to 3.68 Å), 12.7 Ca–Co (3.34 Å), 12.7 Co–Ga (2.54 Å), 12.7 Ga–Ga (2.57 to 2.75 Å) and 6.4 Ca–Ca (3.62 Å) bonds per nm², for the two new faces together.", "The slab is bare and stoichiometric. A learned potential (PET-OMat) chose its cut and starting positions, from which r²SCAN relaxed it. A reconstruction may have been missed, and no other thickness was tried.", "The remaining notes are on the crystal's structure and ground state.", "r²SCAN puts the magnetic metals Cr, Fe and Co too low in energy beside many of their compounds, so one that has been made can seem unstable, most of all where that element is among its competing phases.", "r²SCAN can give a metal moments that are too large, or that the real one lacks, and can choose the wrong order."], "structure": {"cell": {"a": 9.813, "b": 8.093, "c": 4.949}, "sites": [["Ca", "4c", 0, 0.1635, 0.25], ["Co", "8e", 0.2862, 0, 0], ["Ga", "4c", 0, 0.5574, 0.25], ["Ga", "8g", 0.1922, 0.7724, 0.25]], "relaxed_in": "r²SCAN", "starting_structure": "a calculated one from the Materials Project", "slab": {"atoms": 48, "thickness_A": 12.5, "surface_cell": {"a": 4.95, "b": 12.72, "gamma": 90.0}}}, "values": {"surface_energy_J_per_m2": 1.35, "work_function_eV": 3.78, "tensile_surface_stress_averaged_over_directions_N_per_m": 0.3, "outer_atoms_move_out_from_slab_middle_A": {"Ga": -0.19}, "moment_within_spheres_of_topmost_atoms_μB": {"Co": 1.42}, "their_moment_within_spheres_in_the_crystal_μB": {"Co": 1.46}}, "ground_state": {"method": "r²SCAN", "program": "dft", "energy_above_hull_meV_per_atom": 25, "magnetic_order": "antiferromagnetic"}, "notes_on_the_results": {"notes": ["Another cut of this face gives 1.25 J/m²."]}, "run_times": {"this_property": ["The learned potential PET-OMat, first guess at the structure, which DFT may not use (24 atoms): 13 s on 4 vCPUs (AMD EPYC).", "The learned potential PET-OMat, screening and relaxations of candidate slabs, 4 runs: from 10 s (at most 101 atoms) to 6.1 min (at most 96 atoms, 9 faces) on 16 vCPUs (AMD EPYC), summing to 10 min.", "r²SCAN relaxation in a fixed cell, 6 runs (spin-polarised, cell with vacuum): from 1.7 min (48 atoms, 24 k-points, 5 steps) to 5.0 min (72 atoms, 20 k-points, 7 steps) on 16 vCPUs (AMD EPYC), summing to 21 min.", "r²SCAN single point, 9 runs (spin-polarised): from 73 s (24 atoms, 539 k-points) to 6.0 min (72 atoms, 42 k-points, cell with vacuum) on 16 vCPUs (AMD EPYC), summing to 30 min.", "Together these used 16 vCPU-hours.", "These runs were for 6 cuts of its faces together."]}}